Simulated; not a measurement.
{"formula": "CaMg2TeO6", "space_group": "R3", "property": "lattice thermal conductivity", "of": {"temperature_K": 300}, "method": {"name": "the phonons' Boltzmann equation with three-phonon, four-phonon and isotope scattering, and wave-like tunnelling between branches, on forces from r²SCAN", "program": "The DFT code, phono3py 4.13 and FourPhonon 1.3, with our own scripts for the force constants", "known_error": "In our test of r²SCAN near 300 K on 44 crystals that are bonded in three dimensions, it lay typically 13% above single crystals' measured values and 50% above polycrystals', and one in ten was off by a factor of 2."}, "notes": ["Ca and Mg are ordered here on sites with like surroundings, over which a real sample may mix them at random. The conductivity is the ordered model's. Scattering by disorder is left out, so the disordered alloy's may be several times lower, above all where it mixes unlike masses.", "The conductivity is a mean over directions, for the perfect lattice as it is at 0 K, whether or not that survives to this temperature.", "The force constants were fitted to the forces in 142 randomly displaced supercells, with Born charges found by perturbation theory with r²SCAN.", "The strongest bonds set the cubic forces' share, which says little of a loosely held atom.", "The carriers' medians are weighted by the heat that each mode carries, and that of the free path needn't be the product of the other two. These medians follow whichever modes still carry the heat, so more scattering can raise them.", "Branches are counted from the lowest at each wavevector.", "The phonons' mesh has 1,089 wavevectors, and a listed mode's share of the heat is that of all its equivalent wavevectors together. The modes nearest Γ also stand for the longer waves that the mesh misses, so their shares, and those of the lowest frequencies, depend on the mesh.", "Tunnelling between branches is in the conductivity, and is left out of the shares of the heat and of the medians.", "An element's sites are numbered in the order in which the structure lists them.", "Wavevectors q are in the reciprocal axes of the conventional cell.", "The values leave out spin–orbit coupling.", "The remaining notes are on the crystal's structure and ground state.", "The gap in r²SCAN is typically 20 to 30% too narrow, by our tests."], "values": {"conductivity_W_per_m_K": 6.9, "conductivity_by_axis_W_per_m_K": {"a": 7.2, "b": 7.2, "c": 6.2}, "isotopically_pure_conductivity_W_per_m_K": 6.9, "conductivity_in_100_nm_grains_W_per_m_K": 4.5, "conductivity_by_axis_within_one_100_nm_grain_W_per_m_K": {"a": 4.8, "b": 4.8, "c": 4.1}, "frequency_below_which_heat_is_carried_in_100_nm_grains_cm-1": {"50%": 95, "90%": 225}, "percent_of_heat_by_the_lowest_three_branches_in_100_nm_grains": 80, "lattice_thermal_diffusivity_mm2_per_s": 2.6, "isochoric_heat_capacity_MJ_per_m3_K": 2.64, "heat_carriers": {"median_free_path_nm": 37, "median_speed_km_per_s": 3.8, "median_lifetime_ps": 8.3, "percent_of_heat_capacity_that_carries_half_the_heat": 0.67}, "frequency_below_which_heat_is_carried_cm-1": {"50%": 75, "90%": 183}, "percent_of_heat_by_frequency_cm-1": {"0 to 50": 30, "50 to 100": 37, "100 to 150": 19, "150 to 200": 5, "200 to 250": 3, "250 to 300": 2, "over 300": 4}, "percent_of_heat_by_branch": {"1": 25, "2": 32, "3": 30, "4": 2, "5": 2, "6": 2, "7 to 30": 7}, "modes_that_carry_the_most_heat": [{"branch": 3, "at": "q = (1/11, 0, 0)", "equivalent_wavevectors": 6, "frequency_cm-1": 49, "speed_km_per_s": 7.2, "lifetime_ps": 32, "percent_of_heat": 8.1}, {"branch": 2, "at": "q = (1/11, 0, 0)", "equivalent_wavevectors": 6, "frequency_cm-1": 30, "speed_km_per_s": 4.4, "lifetime_ps": 46, "percent_of_heat": 4.4}, {"branch": 1, "at": "q = (1/11, 0, 0)", "equivalent_wavevectors": 6, "frequency_cm-1": 23, "speed_km_per_s": 3.6, "lifetime_ps": 55, "percent_of_heat": 3.4}, {"branch": 3, "at": "q = (0, 0, 1/3)", "equivalent_wavevectors": 2, "frequency_cm-1": 54, "speed_km_per_s": 6.8, "lifetime_ps": 32, "percent_of_heat": 3.3}, {"branch": 2, "at": "q = (1/11, 0, 1/3)", "equivalent_wavevectors": 6, "frequency_cm-1": 43, "speed_km_per_s": 4.2, "lifetime_ps": 33, "percent_of_heat": 2.9}, {"branch": 1, "at": "q = (0, 1/11, 1/3)", "equivalent_wavevectors": 6, "frequency_cm-1": 39, "speed_km_per_s": 4.1, "lifetime_ps": 30, "percent_of_heat": 2.5}, {"branch": 2, "at": "q = (0, 1/11, 1/3)", "equivalent_wavevectors": 6, "frequency_cm-1": 43, "speed_km_per_s": 4.2, "lifetime_ps": 29, "percent_of_heat": 2.5}, {"branch": 3, "at": "q = (1/11, 0, 1/3)", "equivalent_wavevectors": 6, "frequency_cm-1": 71, "speed_km_per_s": 6.7, "lifetime_ps": 9.8, "percent_of_heat": 2.1}], "heat_capacity_weighted_anharmonic_linewidth_percent_of_frequency": 1.8, "cubic_forces_at_classical_thermal_displacements_percent_of_harmonic": 14, "four_phonon_percent_of_heat_carrying_phonons_scattering": 4, "tunnelling_percent_of_conductivity": 5}, "structure": {"cell": {"a": 5.295, "c": 14.387}, "sites": [["Ca", "3a", 0, 0, 0], ["Mg", "3a", 0, 0, 0.2115], ["Mg", "3a", 0, 0, 0.7214], ["Te", "3a", 0, 0, 0.5185], ["O", "9b", 0.0248, 0.3436, 0.1175], ["O", "9b", 0.0714, 0.7004, 0.272]], "relaxed_in": "r²SCAN", "starting_structure": "a calculated one from the Alexandria database"}, "ground_state": {"method": "r²SCAN", "program": "dft", "energy_above_hull_meV_per_atom": 49, "magnetic_order": "none"}, "notes_on_the_results": {"notes": ["The conductivity would be 4% higher without four-phonon scattering, and unchanged in the relaxation-time approximation.", "Our own correction for the longest sound waves, which phono3py's mesh samples poorly, gives 14% of the conductivity.", "The grains' walls are taken to scatter every phonon. The conductivity in grains includes 0.34 W/(m K) of tunnelling, which was calculated again with the walls' scattering added to the modes' widths. The values by axis within one grain include tunnelling.", "Tunnelling isn't calculated again for the mean values without four-phonon scattering and with one isotope of each element, but is held at 0.34 W/(m K).", "By the fitted force constants, the lowest optical mode at Γ is 183 cm⁻¹, moving the atoms mostly along c, with 54% of its kinetic energy on Ca, 19% on Mg (16% on Mg1), 16% on O (14% on O2) and 11% on Te; and the lowest mode of the waves that double the cell, at q = (1/2, 0, 1/2), is 99 cm⁻¹, with 39% of its kinetic energy on Te, 38% on O (25% on O2 and 13% on O1), 13% on Ca and 11% on Mg. A mode can be low because its atoms are heavy, so these shares needn't show which atom is held most loosely.", "A separate calculation of its harmonic spectrum, by frozen waves, found no imaginary mode at its own wavevectors."]}, "run_times": {"this_property": ["Drawing of randomly displaced supercells: 2 s on 4 vCPUs (AMD EPYC).", "r²SCAN single point, 144 runs: from 9 s (40 atoms, 9 k-points) to 29 s (50 atoms, 9 k-points) on 4 vCPUs (AMD EPYC), summing to 42 min.", "r²SCAN single point, 2 runs (50 atoms, 12 k-points): 11 to 13 s each on 16 vCPUs (AMD EPYC).", "r²SCAN DFPT permittivity and Born charges with their ground state (10 atoms, 98 k-points, further k-points of its own for the field's response): 9 s on 16 vCPUs (AMD EPYC).", "phono3py and FourPhonon, phonon Boltzmann transport with three-phonon scattering and randomly sampled four-phonon processes, after a fit of force constants to given forces (10 atoms, 1,089 three-phonon q-points): 4.0 min on 16 vCPUs (AMD EPYC).", "Together these used 4.0 vCPU-hours."]}}